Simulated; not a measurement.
{"formula": "Rb2TlLaCl6", "space_group": "P2_1/c", "property": "electric field gradients and quadrupole couplings", "method": {"name": "r²SCAN+rVV10", "program": "dft", "known_error": "In our tests on 74 crystals, 83 quadrupole couplings of various elements lay typically 10% from the measured ones, and within 25% four times in five, though small ones can be far off."}, "notes": ["The gradients are for atoms at rest. Vzz is the tensor's principal value of largest size. A coupling is the size of eQVzz/h, for the isotope's tabulated quadrupole moment Q (Stone, IAEA, INDC(NDS)-0833, 2021). A site's number counts its element's sites in the structure's order.", "Spin–orbit coupling is left out, which can move the gradients at and beside Tl. In our tests it moved some heavy elements' by next to nothing, and Bi's in Bi₂Se₃ by over half.", "We haven't compared a gradient at Tl with measurement, so the known error doesn't cover it.", "The remaining notes are on the crystal's structure and ground state.", "Without spin–orbit coupling, the gap in r²SCAN+rVV10 of a halide of Tl or Pb is typically about 10% too narrow.", "With spin–orbit coupling a gap in r²SCAN+rVV10 is usually too narrow, so it needn't be nearer the real one than the gap without."], "caution": "Some of these results are doubtful; see the notes after them.", "values": {"sites": {"Rb": {"Vzz_1e21_V_per_m2": 2.04, "asymmetry": 0.99, "isotope": "87Rb", "quadrupole_coupling_size_MHz": 6.59, "highest_NQR_line_MHz": 3.79}, "Tl": {"Vzz_1e21_V_per_m2": -3.99, "asymmetry": 0.94}, "La": {"Vzz_1e21_V_per_m2": -1.74, "asymmetry": 0.75, "isotope": "139La", "quadrupole_coupling_size_MHz": 8.67, "highest_NQR_line_MHz": 1.75}, "Cl1": {"Vzz_1e21_V_per_m2": 2.42, "asymmetry": 0.42, "Vzz_axis": "at 19° to its shortest bond (to La)", "isotope": "35Cl", "quadrupole_coupling_size_MHz": 4.79, "highest_NQR_line_MHz": 2.46}, "Cl2": {"Vzz_1e21_V_per_m2": 2.92, "asymmetry": 0.35, "Vzz_axis": "towards a neighbouring La", "isotope": "35Cl", "quadrupole_coupling_size_MHz": 5.76, "highest_NQR_line_MHz": 2.94}, "Cl3": {"Vzz_1e21_V_per_m2": 2.15, "asymmetry": 0.69, "Vzz_axis": "at 23° to its shortest bond (to La)", "isotope": "35Cl", "quadrupole_coupling_size_MHz": 4.25, "highest_NQR_line_MHz": 2.29}}}, "structure": {"cell": {"a": 7.564, "b": 8.3, "c": 12.752, "beta": 122.09}, "sites": [["Rb", "4e", 0.2058, 0.0845, 0.7435], ["Tl", "2a", 0, 0, 0], ["La", "2d", 0.5, 0, 0.5], ["Cl", "4e", 0.1461, 0.1733, 0.4473], ["Cl", "4e", 0.2614, 0.7179, 0.4259], ["Cl", "4e", 0.3999, 0.0592, 0.2601]], "relaxed_in": "r²SCAN+rVV10", "starting_structure": "a calculated one from the Alexandria database"}, "ground_state": {"method": "r²SCAN+rVV10", "program": "dft", "energy_above_hull_meV_per_atom": 61, "magnetic_order": "none"}, "notes_on_the_results": {"notes": ["By Löwdin's projections, Cl1's p orbital along the axis of Vzz holds 1.78 electrons, and the two across it 1.89 each on average; Cl2's p orbital along the axis of Vzz holds 1.78 electrons, and the two across it 1.89 each on average; Cl3's p orbital along the axis of Vzz holds 1.79 electrons, and the two across it 1.88 each on average. These counts move charge from anions to cations, so they compare only between sites with like neighbours, and to about 0.03 electron. In our tests an imbalance of under 0.2 electron followed the gradient poorly.", "Where the asymmetry is near 1, Vzz's sign and axis say little."]}, "run_times": {"this_property": ["r²SCAN+rVV10 single point with electric field gradients (20 atoms, 60 k-points): 17 s on 16 vCPUs (Intel Xeon).", "r²SCAN+rVV10 single point (20 atoms, 60 k-points): 16 s on 16 vCPUs (AMD EPYC).", "Together these used 8.8 vCPU-minutes."]}}